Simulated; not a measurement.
{"formula": "ZnAlF5", "space_group": "Immm", "property": "relaxed structure and formation energy", "method": {"name": "r²SCAN", "program": "dft", "known_error": "On oxides and halides in our tests, it missed measured formation enthalpies by 0.07 eV per atom and volumes by 1% on average. Its competing phases and elements may have used any of our builds. Put on one zero, their energies agreed within 0.13 meV per atom in nine of ten, but about one magnetic run in fifty ended in another state."}, "notes": ["The hull is built from a list of measured and predicted phases of these elements, in the same method. Most of those were relaxed by a learned potential and then loosely by DFT, which in a few left the potential's cell as it was.", "A label such as F1 counts that element's sites, in the structure's order.", "The formation energy is relative to hcp Zn, fcc Al and F₂ molecules.", "Our list of phases has no other structure of this formula, so none was compared.", "The gap of a halide in r²SCAN is typically 25 to 35% too narrow, by our tests."], "caution": "Some of these results are doubtful; see the notes after them.", "structure": {"cell": {"a": 3.538, "b": 6.165, "c": 7.375}, "sites": [["Zn", "2a", 0, 0, 0], ["Al", "2c", 0.5, 0.5, 0], ["F", "2d", 0.5, 0, 0.5], ["F", "4h", 0, 0.2946, 0.5], ["F", "4i", 0, 0, 0.2572]], "relaxed_in": "r²SCAN", "before_relaxation": {"source": "a calculated one, made by putting other elements into a structure from the Materials Project or the Crystallography Open Database and relaxing it with the learned potential PET-OMat", "space_group": "Immm", "cell": {"a": 3.584, "b": 6.294, "c": 7.485}, "sites": [["Zn", "2a", 0, 0, 0], ["Al", "2c", 0.5, 0.5, 0], ["F", "2d", 0.5, 0, 0.5], ["F", "4h", 0, 0.2929, 0.5], ["F", "4i", 0, 0, 0.2579]]}}, "values": {"formation_energy_eV_per_atom": -3.278, "energy_above_hull_meV_per_atom": 43, "cohesive_energy_eV_per_atom": 4.63, "band_gap_eV": 6.16, "gap_is_direct": false, "least_direct_gap_eV": 6.44, "density_g_per_cm3": 3.87, "volume_Å3_per_atom": 11.49, "magnetic_order": "none", "dimensions_of_bonding": 3, "is_polar": false, "nearest_neighbours_Å": {"Al–F": 1.77, "Zn–F": 1.9}, "neighbours": {"Zn": "6 F (2 at 1.90 and 4 at 2.18 Å, the nearest two 180° apart) [ZnF₆ octahedron, uneven bonds, angles 71 to 109°]", "Al": "6 F (2 at 1.77, 2 at 1.79 and 2 at 1.82 Å) [AlF₆ octahedron]", "F1": "2 Al at 1.77 Å (180° apart)", "F2": "1 Al at 1.82 Å and 2 Zn at 2.18 Å", "F3": "1 Al at 1.79 Å and 1 Zn at 1.90 Å (Al–F–Zn 180°)"}, "shortest_distances_of_other_pairs_Å": {"Zn–Zn": 3.54, "Al–Al": 3.54, "Zn–Al": 3.55}, "lowest_mixture_of_other_formulas": [{"formula": "AlF3", "space_group": "R-3c", "share_of_atoms": 0.571, "formation_energy_eV_per_atom": -3.87, "structure_is_from": "the Materials Project"}, {"formula": "ZnF2", "space_group": "P4_2/mnm", "share_of_atoms": 0.429, "formation_energy_eV_per_atom": -2.591, "structure_is_from": "the Materials Project"}], "energy_above_that_mixture_meV_per_atom": 43}, "notes_on_the_results": {"notes": ["A learned potential took the relaxation's first steps, and DFT finished it. Its relaxation looked for no distortion of lower symmetry, except any that an order of spins or orbitals brings. A separate calculation of its harmonic phonons, in the same method, gave an imaginary mode. That may mean that the crystal would distort at 0 K. These values are for the structure as given.", "Through its 6 F, Zn shares edges with 2 Zn, and corners with 6 Al. Through its 6 F, Al shares corners with 6 Zn and 2 Al (Al–F–Al 180°).", "No moments survive from a start with parallel spins.", "The band gap is indirect, from the zone-boundary point k = (0.5, 0.5, 0) to Γ. The least direct gap lies at Γ. Here k is in the reciprocal axes of the conventional cell."]}, "run_times": {"relaxation_and_ground_state": ["r²SCAN single point, 2 runs (7 atoms): 6 s (144 k-points, spin-polarised) and 9 s (540 k-points) on 4 vCPUs (AMD EPYC).", "r²SCAN relaxation (7 atoms, 144 k-points, 4 steps): 10 s on 4 vCPUs (AMD EPYC).", "r²SCAN single point with band energies, 2 runs (7 atoms, 144 k-points): 5 s (bands at 9 k-points) and 7 s (bands at 140 k-points) on 4 vCPUs (AMD EPYC).", "Together these used 2.5 vCPU-minutes."]}}